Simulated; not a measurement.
{"formula": "PdAu6Sn", "space_group": "P-6m2", "property": "Mössbauer parameters", "of": {"nucleus": "197Au"}, "method": {"name": "r²SCAN", "program": "dft", "known_error": "Those of linear gold(I) were 11 to 38% too small, and those of square-planar gold(III) up to 1.9 mm/s off, most of all where the measured one is near zero."}, "notes": ["Spin–orbit coupling is left out, which can move the gradients at and beside Au and Sn. In our tests it moved some heavy elements' by next to nothing, and Bi's in Bi₂Se₃ by over half.", "Where the asymmetry is near 1, the signs and Vzz's axis say little."], "caution": "Some of these results are doubtful; see the notes after them.", "values": {"sites": {"Au1": {"isomer_shift_mm_per_s": null, "quadrupole_splitting_mm_per_s": -0.66, "Vzz_1e21_V_per_m2": -5.61, "asymmetry": 0.81, "Vzz_axis": "at right angles to c (towards a neighbouring Pd)"}, "Au2": {"isomer_shift_mm_per_s": null, "quadrupole_splitting_mm_per_s": 1.12, "Vzz_1e21_V_per_m2": 10.3, "asymmetry": 0.36, "Vzz_axis": "at right angles to c (towards a neighbouring Sn)"}}}, "structure": {"cell": {"a": 5.847, "c": 4.803}, "sites": [["Pd", "1a", 0, 0, 0], ["Au", "3j", 0.5021, 0.4979, 0], ["Au", "3k", 0.8357, 0.1643, 0.5], ["Sn", "1d", "1/3", "2/3", 0.5]], "relaxed_in": "r²SCAN", "starting_structure": "a calculated one from the Alexandria database"}, "ground_state": {"method": "r²SCAN", "program": "dft", "energy_above_hull_meV_per_atom": 74, "magnetic_order": "none"}, "notes_on_the_results": {"notes": ["The parameters are for atoms at rest. Velocities are for the γ ray of 77.3 keV. The splitting has the sign of eQVzz, for the ground level's tabulated quadrupole moment Q of +547 mb (Stone, IAEA, INDC(NDS)-0833, 2021). A site's number counts its element's sites in the structure's order.", "At Au1 the isomer shift comes out as −0.14 mm/s.", "At Au1, a coarser mesh of k-points changes the quadrupole splitting by 0.05 mm/s.", "At Au2 the isomer shift comes out as −0.19 mm/s.", "By Löwdin's projections in the DFT code, Au1's d orbitals hold 9.74 electrons, and dxy + dx²−y² − (dxz + dyz)/2 − dz² is −0.03, with z along the axis of Vzz; Au2's d orbitals hold 9.74 electrons, and dxy + dx²−y² − (dxz + dyz)/2 − dz² is +0.05, with z along the axis of Vzz. These counts move charge from anions to cations, so they compare only between sites with like neighbours, and to about 0.03 electron. A positive imbalance makes Vzz more positive, but uneven p orbitals, which aren't counted, often outweigh it.", "The isomer shift is against a source in Pt, from the density at the nucleus by a straight line that is fitted to the measured shifts of 12 sites. It misses those by nearly a fifth of their range, so the shift isn't given as a value.", "The remaining notes are on the crystal's structure and ground state.", "Another structure of this formula, one from Alexandria in space group Amm2, lies 21 meV per atom below the crystal."]}, "run_times": {"this_property": ["r²SCAN single point with electric field gradients (8 atoms, 3,332 k-points): 3.2 min on 4 vCPUs (Intel Xeon).", "r²SCAN single point with electric field gradients on a coarser k-mesh as a check (8 atoms, 1,573 k-points): 95 s on 4 vCPUs (Intel Xeon).", "r²SCAN single point (8 atoms, 810 k-points): 42 s on 4 vCPUs (Intel Xeon).", "Together these used 22 vCPU-minutes."]}}